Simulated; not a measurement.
{"formula": "La4CoAg", "space_group": "P2_1/m", "property": "Bader charges", "method": {"name": "r²SCAN, with Bader's analysis of the density", "program": "our DFT code", "known_error": "In our tests on over 100 crystals, our DFT code's and VASP's mean charges of an element differed by 0.01 e in the median, and by about 0.3 e at most, in perchlorates, where our DFT code's match a calculation with all the electrons."}, "notes": ["Sites are numbered by element in the order of the structure's list, and are given only where an element's atoms differ by 0.05 e or more.", "A Bader charge is not an oxidation state: in a salt it's usually smaller, and in an alloy it also counts how the atoms share the space.", "Our own script averages the atoms' charges, and gives any maximum of the density on a bond between two like atoms of a non-metal or metalloid to those atoms.", "Electrons between the atoms, as in an electride, count as an atom's unless the density has a maximum there.", "The remaining notes are on the crystal's structure and ground state.", "r²SCAN puts the magnetic metals Cr, Fe and Co too low in energy beside many of their compounds, so one that has been made can seem unstable, most of all where that element is among its competing phases."], "caution": "The crystal's structure or ground state is in some doubt; see the notes after the results.", "structure": {"cell": {"a": 6.33, "b": 7.178, "c": 8.374, "beta": 110.75}, "sites": [["La", "2e", 0.0543, 0.25, 0.4242], ["La", "2e", 0.0754, 0.25, 0.8644], ["La", "4f", 0.4697, 0.0094, 0.2786], ["Co", "2e", 0.7318, 0.25, 0.5654], ["Ag", "2e", 0.7125, 0.25, 0.055]], "relaxed_in": "r²SCAN", "starting_structure": "a calculated one from the Alexandria database"}, "values": {"mean_charges_e": {"La": 0.78, "Co": -1.7, "Ag": -1.42}, "charges_of_unlike_sites_e": {"La1": 0.78, "La2": 0.89, "La3": 0.73}, "mean_basin_volumes_Å3": {"La": 29.3, "Co": 25.3, "Ag": 35.2}}, "ground_state": {"method": "r²SCAN", "program": "our DFT code", "energy_above_hull_meV_per_atom": 51, "magnetic_order": "ferromagnetic", "kind_of_order_is_decided_in_this_method": false}, "notes_on_the_results": {"notes": ["The remaining notes are on the crystal's structure and ground state.", "The magnetic order is undecided, since the lowest states are too close to rank with confidence. DFT often gives a metal weak moments that the real one lacks, so this one's may not be real."]}, "run_times": {"this_property": ["Our DFT code, r²SCAN single point with Bader charges, 2 runs (12 atoms, 280 k-points, spin-polarised): 2.4 to 4.8 min each on 16 vCPUs (AMD EPYC)."]}}